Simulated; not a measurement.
{"series": "Wet etching by HCl, with 3 further water molecules: Si(GeH₃)–GeH₃, with H or OH on the centre", "what_changes": "the number of OH groups on the centre", "about": "These values are gathered from the members' own records, and the series may have further members that aren't given here. A pair of members is compared in the methods that have both. The methods disagree on it if two put it in opposite orders, each by more than any stated margin, and it's otherwise too close to tell if one is within that margin. Signs are counted likewise. A percentage is null where the mean size is within the margin. Agreement between methods doesn't show that they're right.", "quantities": [{"quantity": "the free-energy barrier at 25 °C, in kJ/mol, as the largest rise from the separate reactants, their complex or an intermediate", "methods_and_checks": ["Each cluster is a free molecule, whose name gives the bond that breaks after a dash, or as atoms 1 and 2 of its SMILES, and one step's rate isn't a film's etch rate. The functionals' values are def2-TZVPD single points by PySCF 2.15.1, in SMD water unless another continuum is named, on B3LYP-D4's structures, which a learned potential proposed, and with B3LYP-D4's vibrations. Any CCSD(T) is Psi4 1.11's DLPNO, with MP2's correction to the basis limit and ωB97M-V's solvation. The separate reactants are the cluster alone, and the etchant with its waters, each at 1 mol/L but for water, which is pure. Every method's barrier is along the path whose top is the lowest found by ωB97M-V, though it may start from a minimum beside that path, and every method's highest free energy is on that same path, which needn't be the lowest by the other methods. These calculations missed their check against measurements. ωB97M-V's barriers are 13 kJ/mol (17%) off on average for molecules in water, and order 49 of 53 clearly different pairs rightly, but its differences are about as far off as the measured ones are large. Against films' etch rates it's 27 kJ/mol (30%) off for Si, Ge and their compounds, and 44 (54%) too low for metals' oxides. It orders only 24 of 35 clear pairs of films rightly, and wrongly makes nitride faster than silica in dilute HF, and Ge slower than Si in H₂O₂.", "The etchant's parts start together, and the cost of bringing them together from a dilute bath is left out."], "members": [{"member": "SiH₂(GeH₃)–GeH₃", "note": "Direct. Its zero leaves out the coming together of Cl⁻ and H₃O⁺ from a dilute bath, whose free energy is +22 kJ/mol by ωB97M-V at 1 mol/L, from three waters round each. Its record lists a doubt.", "ωB97M-V": 111.2, "PBE0-D3(BJ)": 118.2, "r²SCAN-D4": 118.8, "LC-ωPBE-D3(BJ)": 123.1, "ωB97M-V in C-PCM": 121.3}, {"member": "Si(GeH₃)(OH)₂–GeH₃", "note": "Direct. Its zero leaves out the coming together of Cl⁻ and H₃O⁺ from a dilute bath, whose free energy is +22 kJ/mol by ωB97M-V at 1 mol/L, from three waters round each.", "ωB97M-V": 94.9, "PBE0-D3(BJ)": 95.3, "r²SCAN-D4": 96.8, "LC-ωPBE-D3(BJ)": 110.2, "ωB97M-V in C-PCM": 103.2}], "agreement": {"margin": 4.0, "all methods": {"on_each_member's_sign": {"agree": 2, "disagree": 0}, "on_each_pair's_order": {"agree": 1, "disagree": 0}}, "PBE0-D3(BJ) against ωB97M-V": {"on_each_member's_sign": {"agree": 2, "disagree": 0}, "on_each_pair's_order": {"agree": 1, "disagree": 0}, "mean_difference": 3.7, "mean_absolute_difference_as_percent_of_the_mean_size": 3.6, "mean_absolute_difference_in_changes_between_members_as_percent_of_their_mean_size": 40.5}, "r²SCAN-D4 against ωB97M-V": {"on_each_member's_sign": {"agree": 2, "disagree": 0}, "on_each_pair's_order": {"agree": 1, "disagree": 0}, "mean_difference": 4.75, "mean_absolute_difference_as_percent_of_the_mean_size": 4.6, "mean_absolute_difference_in_changes_between_members_as_percent_of_their_mean_size": 35.0}, "LC-ωPBE-D3(BJ) against ωB97M-V": {"on_each_member's_sign": {"agree": 2, "disagree": 0}, "on_each_pair's_order": {"agree": 1, "disagree": 0}, "mean_difference": 13.6, "mean_absolute_difference_as_percent_of_the_mean_size": 13.2, "mean_absolute_difference_in_changes_between_members_as_percent_of_their_mean_size": 20.9}, "ωB97M-V in C-PCM against ωB97M-V": {"on_each_member's_sign": {"agree": 2, "disagree": 0}, "on_each_pair's_order": {"agree": 1, "disagree": 0}, "mean_difference": 9.2, "mean_absolute_difference_as_percent_of_the_mean_size": 8.9, "mean_absolute_difference_in_changes_between_members_as_percent_of_their_mean_size": 11.0}}}, {"quantity": "the path's highest free energy above the separate reactants at 25 °C, in kJ/mol", "methods_and_checks": ["Each cluster is a free molecule, whose name gives the bond that breaks after a dash, or as atoms 1 and 2 of its SMILES, and one step's rate isn't a film's etch rate. The functionals' values are def2-TZVPD single points by PySCF 2.15.1, in SMD water unless another continuum is named, on B3LYP-D4's structures, which a learned potential proposed, and with B3LYP-D4's vibrations. Any CCSD(T) is Psi4 1.11's DLPNO, with MP2's correction to the basis limit and ωB97M-V's solvation. The separate reactants are the cluster alone, and the etchant with its waters, each at 1 mol/L but for water, which is pure. Every method's barrier is along the path whose top is the lowest found by ωB97M-V, though it may start from a minimum beside that path, and every method's highest free energy is on that same path, which needn't be the lowest by the other methods. These calculations missed their check against measurements. ωB97M-V's barriers are 13 kJ/mol (17%) off on average for molecules in water, and order 49 of 53 clearly different pairs rightly, but its differences are about as far off as the measured ones are large. Against films' etch rates it's 27 kJ/mol (30%) off for Si, Ge and their compounds, and 44 (54%) too low for metals' oxides. It orders only 24 of 35 clear pairs of films rightly, and wrongly makes nitride faster than silica in dilute HF, and Ge slower than Si in H₂O₂.", "The etchant's parts start together, and the cost of bringing them together from a dilute bath is left out."], "members": [{"member": "SiH₂(GeH₃)–GeH₃", "ωB97M-V": 111.2, "PBE0-D3(BJ)": 118.2, "r²SCAN-D4": 118.8, "LC-ωPBE-D3(BJ)": 123.1, "ωB97M-V in C-PCM": 121.3}, {"member": "Si(GeH₃)(OH)₂–GeH₃", "ωB97M-V": 94.9, "PBE0-D3(BJ)": 95.3, "r²SCAN-D4": 96.8, "LC-ωPBE-D3(BJ)": 110.2, "ωB97M-V in C-PCM": 103.2}], "agreement": {"margin": 4.0, "all methods": {"on_each_member's_sign": {"agree": 2, "disagree": 0}, "on_each_pair's_order": {"agree": 1, "disagree": 0}}, "PBE0-D3(BJ) against ωB97M-V": {"on_each_member's_sign": {"agree": 2, "disagree": 0}, "on_each_pair's_order": {"agree": 1, "disagree": 0}, "mean_difference": 3.7, "mean_absolute_difference_as_percent_of_the_mean_size": 3.6, "mean_absolute_difference_in_changes_between_members_as_percent_of_their_mean_size": 40.5}, "r²SCAN-D4 against ωB97M-V": {"on_each_member's_sign": {"agree": 2, "disagree": 0}, "on_each_pair's_order": {"agree": 1, "disagree": 0}, "mean_difference": 4.75, "mean_absolute_difference_as_percent_of_the_mean_size": 4.6, "mean_absolute_difference_in_changes_between_members_as_percent_of_their_mean_size": 35.0}, "LC-ωPBE-D3(BJ) against ωB97M-V": {"on_each_member's_sign": {"agree": 2, "disagree": 0}, "on_each_pair's_order": {"agree": 1, "disagree": 0}, "mean_difference": 13.6, "mean_absolute_difference_as_percent_of_the_mean_size": 13.2, "mean_absolute_difference_in_changes_between_members_as_percent_of_their_mean_size": 20.9}, "ωB97M-V in C-PCM against ωB97M-V": {"on_each_member's_sign": {"agree": 2, "disagree": 0}, "on_each_pair's_order": {"agree": 1, "disagree": 0}, "mean_difference": 9.2, "mean_absolute_difference_as_percent_of_the_mean_size": 8.9, "mean_absolute_difference_in_changes_between_members_as_percent_of_their_mean_size": 11.0}}}, {"quantity": "the free energy of the whole reaction with the neutral reagent, between separate molecules with no explicit water at 25 °C, in kJ/mol", "methods_and_checks": ["Each cluster is a free molecule, whose name gives the bond that breaks after a dash, or as atoms 1 and 2 of its SMILES, and one step's rate isn't a film's etch rate. The functionals' values are def2-TZVPD single points by PySCF 2.15.1, in SMD water unless another continuum is named, on B3LYP-D4's structures, which a learned potential proposed, and with B3LYP-D4's vibrations. Any CCSD(T) is Psi4 1.11's DLPNO, with MP2's correction to the basis limit and ωB97M-V's solvation. The separate reactants are the cluster alone, and the etchant with its waters, each at 1 mol/L but for water, which is pure.", "Against eight measured equilibria, ωB97M-V's net reactions are 28 kJ/mol (109%) too favourable for the four in which HF replaces a borate's OH, and 6 (47%) off on average for the rest."], "members": [{"member": "SiH₂(GeH₃)–GeH₃", "ωB97M-V": -70.3, "PBE0-D3(BJ)": -58.9, "r²SCAN-D4": -64.9, "LC-ωPBE-D3(BJ)": -62.7, "CCSD(T)": -66.2, "ωB97M-V in C-PCM": -66.9}, {"member": "Si(GeH₃)(OH)₂–GeH₃", "ωB97M-V": -105.6, "PBE0-D3(BJ)": -94.7, "r²SCAN-D4": -102.8, "LC-ωPBE-D3(BJ)": -97.6, "CCSD(T)": -100.9, "ωB97M-V in C-PCM": -102.8}], "agreement": {"margin": 4.0, "all methods": {"on_each_member's_sign": {"agree": 2, "disagree": 0}, "on_each_pair's_order": {"agree": 1, "disagree": 0}}, "PBE0-D3(BJ) against ωB97M-V": {"on_each_member's_sign": {"agree": 2, "disagree": 0}, "on_each_pair's_order": {"agree": 1, "disagree": 0}, "mean_difference": 11.1, "mean_absolute_difference_as_percent_of_the_mean_size": 12.7, "mean_absolute_difference_in_changes_between_members_as_percent_of_their_mean_size": 1.4}, "r²SCAN-D4 against ωB97M-V": {"on_each_member's_sign": {"agree": 2, "disagree": 0}, "on_each_pair's_order": {"agree": 1, "disagree": 0}, "mean_difference": 4.1, "mean_absolute_difference_as_percent_of_the_mean_size": 4.7, "mean_absolute_difference_in_changes_between_members_as_percent_of_their_mean_size": 7.4}, "LC-ωPBE-D3(BJ) against ωB97M-V": {"on_each_member's_sign": {"agree": 2, "disagree": 0}, "on_each_pair's_order": {"agree": 1, "disagree": 0}, "mean_difference": 7.8, "mean_absolute_difference_as_percent_of_the_mean_size": 8.9, "mean_absolute_difference_in_changes_between_members_as_percent_of_their_mean_size": 1.1}, "CCSD(T) against ωB97M-V": {"on_each_member's_sign": {"agree": 2, "disagree": 0}, "on_each_pair's_order": {"agree": 1, "disagree": 0}, "mean_difference": 4.4, "mean_absolute_difference_as_percent_of_the_mean_size": 5.0, "mean_absolute_difference_in_changes_between_members_as_percent_of_their_mean_size": 1.7}, "ωB97M-V in C-PCM against ωB97M-V": {"on_each_member's_sign": {"agree": 2, "disagree": 0}, "on_each_pair's_order": {"agree": 1, "disagree": 0}, "mean_difference": 3.1, "mean_absolute_difference_as_percent_of_the_mean_size": 3.5, "mean_absolute_difference_in_changes_between_members_as_percent_of_their_mean_size": 1.7}}}]}